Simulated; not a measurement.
{"formula": "ScSe2", "space_group": "C2/m", "property": "Seebeck coefficient against doping and temperature", "of": {"carriers": "electrons"}, "method": {"name": "Boltzmann equation at a constant relaxation time, on r²SCAN's bands with spin–orbit coupling", "program": "The DFT code and BoltzTraP2 26.3.1", "known_error": "In our tests on 18 doped crystals with gaps under 1 eV in r²SCAN, it missed 76 measured coefficients by 24 μV/K in the median, and nine in ten by under 100."}, "notes": ["BoltzTraP2 interpolated the bands from 497 k-points that symmetry leaves distinct, and misses further points near the edges by about 1 meV.", "Each mass is that of one parabolic band with as many electrons and the same conductivity or Seebeck coefficient. Those are of the electrons alone, and count the undoped crystal's own among them.", "The values without an axis are for grains of all orientations side by side. In so low a symmetry the axes are the conductivity's principal ones, which are found anew at each doping and temperature.", "While one sign of carrier conducts, the coefficient depends on how the relaxation time changes with energy, and not on its length. The second set of values has scattering in proportion to the density of states, which in doped crystals missed measurements by more, nearly always falling short, and sometimes had the wrong sign.", "The highest power factor is sought among the dopings of 10¹⁷ to 10²¹ per cm³ that give the coefficient the carriers' own sign, and leave the Fermi level within 0.5 eV of the gap.", "Doping only moves the Fermi level in the static crystal's bands, which is crude at 10²¹ per cm³. Phonon drag and polarons are left out, and whether the crystal can be so doped or so heated isn't calculated."], "caution": "Some of these results are doubtful; see the notes after them.", "structure": {"cell": {"a": 14.258, "b": 3.891, "c": 5.368, "beta": 99.61}, "sites": [["Sc", "4i", 0.1761, 0, 0.2168], ["Se", "4i", 0.1872, 0, 0.7228], ["Se", "4i", 0.459, 0, 0.7884]], "relaxed_in": "r²SCAN", "starting_structure": "a calculated one from the Alexandria database"}, "values": {"net_doping_per_cm3": [1e+18, 1e+19, 1e+20, 1e+21], "seebeck_coefficient_microvolt_per_K": {"300 K": [-480, -285, -116, -33], "600 K": [-149, -359, -193, -62], "900 K": [-21, -166, -237, -87]}, "seebeck_coefficient_with_scattering_by_density_of_states_microvolt_per_K": {"300 K": [-425, -234, -75, -25], "600 K": [-27, -292, -136, -40], "900 K": [37, -83, -174, -54]}, "seebeck_coefficient_by_axis_microvolt_per_K": {"best conducting": {"300 K": [-480, -286, -116, -35], "600 K": [-272, -369, -195, -65], "900 K": [-135, -250, -243, -90]}, "second": {"300 K": [-476, -281, -111, -24], "600 K": [63, -328, -182, -49], "900 K": [150, 1, -214, -73]}, "third": {"300 K": [-486, -291, -122, -37], "600 K": [-357, -381, -203, -68], "900 K": [-201, -286, -252, -92]}}, "conductivity_over_relaxation_time_1e18_per_ohm_m_s": {"300 K": [0.055, 0.54, 5.2, 38], "600 K": [0.14, 0.51, 4.8, 37], "900 K": [0.85, 0.96, 4.5, 36]}, "conductivity_over_relaxation_time_by_axis_1e18_per_ohm_m_s": {"best conducting": {"300 K": [0.092, 0.91, 8.7, 67], "600 K": [0.2, 0.86, 8.1, 66], "900 K": [1.1, 1.4, 7.7, 64]}, "second": {"300 K": [0.048, 0.48, 4.4, 25], "600 K": [0.17, 0.44, 3.9, 25], "900 K": [1.1, 1.0, 3.5, 24]}, "third": {"300 K": [0.024, 0.24, 2.4, 21], "600 K": [0.052, 0.24, 2.3, 21], "900 K": [0.31, 0.41, 2.3, 20]}}, "undoped_seebeck_coefficient_microvolt_per_K": {"300 K": 50, "600 K": 20, "900 K": -2}, "undoped_seebeck_coefficient_with_scattering_by_density_of_states_microvolt_per_K": {"300 K": 229, "600 K": 117, "900 K": 50}, "undoped_seebeck_coefficient_by_axis_microvolt_per_K": {"best conducting": {"300 K": 342, "600 K": 219, "900 K": -117}, "second": {"300 K": -165, "600 K": -127, "900 K": 165}, "third": {"300 K": -410, "600 K": -255, "900 K": -187}}, "undoped_conductivity_over_relaxation_time_1e18_per_ohm_m_s": {"300 K": 0.0012, "600 K": 0.14, "900 K": 0.85}, "undoped_conductivity_over_relaxation_time_by_axis_1e18_per_ohm_m_s": {"best conducting": {"300 K": 0.0017, "600 K": 0.19, "900 K": 1.1}, "second": {"300 K": 0.0015, "600 K": 0.18, "900 K": 1.1}, "third": {"300 K": 0.00033, "600 K": 0.042, "900 K": 0.3}}, "undoped_carriers_of_each_sign_per_cm3": {"300 K": 9700000000000000.0, "600 K": 1.3e+18, "900 K": 9.2e+18}, "fermi_level_above_the_conduction_band_bottom_eV": {"300 K": [-0.08, -0.02, 0.08, 0.31], "600 K": [-0.19, -0.1, 0.04, 0.31], "900 K": [-0.2, -0.16, 0.0, 0.3]}, "conductivity_mass_in_electron_masses": {"300 K": [0.52, 0.52, 0.55, 0.74], "600 K": [0.56, 0.57, 0.59, 0.76], "900 K": [0.62, 0.62, 0.64, 0.79]}, "seebeck_mass_in_electron_masses": {"300 K": [0.9, 0.9, 0.93, 1.1], "600 K": [0.95, 0.95, 0.97, 1.1], "900 K": [0.99, 0.99, 1.0, 1.0]}, "highest_power_factor_over_relaxation_time_1e10_W_per_m_K2_s": {"300 K": 7.0, "600 K": 20, "900 K": 33}, "doping_at_that_power_factor_per_cm3": {"300 K": 7e+19, "600 K": 2e+20, "900 K": 4e+20}, "seebeck_coefficient_at_that_power_factor_microvolt_per_K": {"300 K": -134, "600 K": -134, "900 K": -145}, "gap_of_these_bands_eV": 0.39}, "ground_state": {"method": "r²SCAN", "program": "dft", "energy_above_hull_meV_per_atom": 58, "magnetic_order": "none"}, "notes_on_the_results": {"notes": ["The undoped crystal's own electrons and holes change the coefficient by 10 μV/K or more up to 10¹⁹ per cm³ at 600 K and up to 10¹⁹ at 900 K, and the second set's often at heavier doping and lower temperature too. Those values hang on the gap, and on giving electrons and holes the same relaxation time. r²SCAN usually makes a gap too narrow. HSE06 gives these bands a gap of 0.87 eV.", "The bands have a gap of 0.39 eV, against a gap of 0.41 eV without spin–orbit coupling.", "Within 0.3 eV of their bottom, the conduction bands have minima at a point near k = (0, 0.33, 0) (2 valleys). Here k is in the reciprocal axes of the conventional cell. Valleys with a barrier of under 15 meV between them count as one.", "The undoped values hang on the gap, and the coefficient above all on the assumption that electrons and holes have the same relaxation time. At 900 K the two sets disagree even in its sign, so the bands alone don't settle it. At 300 K they hold only for a perfect crystal, since a real one's defects can outnumber so few carriers.", "The remaining notes are on the crystal's structure and ground state.", "In r²SCAN, a gap as narrow as this crystal's is often half the real one, or less."]}, "run_times": {"this_property": ["r²SCAN+SOC single point with band energies, 3 runs (6 atoms, 144 k-points): from 14 s (bands at 86 k-points) to 28 s (bands at 222 k-points) on 16 vCPUs (AMD EPYC), summing to 64 s.", "BoltzTraP2, band interpolation and Boltzmann transport (6 atoms, 7 bands, 497 irreducible k-points): 7 s on 4 vCPUs (AMD EPYC).", "BoltzTraP2, band interpolation and search for valleys (6 atoms, 7 bands, 497 irreducible k-points): 6 s on 4 vCPUs (AMD EPYC).", "Together these used 18 vCPU-minutes."]}}